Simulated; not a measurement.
{"formula": "BaSrTe4", "space_group": "P4/nbm", "property": "electric field gradients and quadrupole couplings", "method": {"name": "r²SCAN+rVV10", "program": "dft", "known_error": "In our tests on 74 crystals, 83 quadrupole couplings of various elements lay typically 10% from the measured ones, and within 25% four times in five, though small ones can be far off."}, "notes": ["The gradients are for atoms at rest. Vzz is the tensor's principal value of largest size. A coupling is the size of eQVzz/h, for the isotope's tabulated quadrupole moment Q (Stone, IAEA, INDC(NDS)-0833, 2021).", "Spin–orbit coupling is left out, which can move the gradients at and beside Te. In our tests it moved some heavy elements' by next to nothing, and Bi's in Bi₂Se₃ by over half.", "The remaining notes are on the crystal's structure and ground state.", "Without spin–orbit coupling, a narrow gap in r²SCAN+rVV10 of a compound of Sb, Te, Hg or Tl can be too wide as well as too narrow."], "structure": {"origin_choice": 2, "cell": {"a": 7.109, "c": 8.662}, "sites": [["Ba", "2a", 0.25, 0.25, 0], ["Sr", "2b", 0.25, 0.25, 0.5], ["Te", "8m", 0.1113, 0.8887, 0.2623]], "relaxed_in": "r²SCAN+rVV10", "starting_structure": "a calculated one from the Alexandria database"}, "values": {"sites": {"Ba": {"Vzz_1e21_V_per_m2": -1.06, "asymmetry": 0.0, "Vzz_axis": "along c", "isotope": "137Ba", "quadrupole_coupling_size_MHz": 6.05, "highest_NQR_line_MHz": 3.03}, "Sr": {"Vzz_1e21_V_per_m2": 0.46, "asymmetry": 0.0, "isotope": "87Sr", "quadrupole_coupling_size_MHz": 3.38, "highest_NQR_line_MHz": 0.563}, "Te": {"Vzz_1e21_V_per_m2": 76.4, "asymmetry": 0.08}}}, "ground_state": {"method": "r²SCAN+rVV10", "program": "dft", "energy_above_hull_meV_per_atom": 14, "magnetic_order": "none"}, "run_times": {"this_property": ["r²SCAN+rVV10 single point with electric field gradients (12 atoms, 96 k-points): 19 s on 4 vCPUs (AMD EPYC)."]}}